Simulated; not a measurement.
{"formula": "BaSb2Se4", "space_group": "P2_1/c", "property": "point defect", "of": {"defect": "Ba vacancy", "site": ["Ba", "4e", 0.1572, 0.1913, 0.1053]}, "method": {"name": "r²SCAN+rVV10 supercell at one k-point, searched from several starting structures in PBEsol, corrected for its size, and set against HSE06's band edges", "program": "VASP 6.6.1, with our DFT code for the band edges and the permittivity, and pydefect 0.10.1 for the correction"}, "notes": ["Charges from +2 to −2 were calculated, in a supercell of 112 atoms whose images lie 12.5 Å apart. There, at one mean-value k-point, away from Γ, VASP relaxed 55 defect structures with PBEsol, and then, with r²SCAN+rVV10, the best at each charge that the defect held. A relaxation stops, often at its first step in the second functional, once it is predicted to gain under 4 meV more in the first or 8 meV in the second, and that gain is counted. One that runs out of steps may have up to 50 meV left. The size correction (after Kumagai and Oba) uses a static permittivity of 17 to 50 by axis. Of two sites it is on the one that is lowest at a charge of −2, by 0.24 eV in PBEsol. Its other charges were started only there, and on another site its levels may differ.", "The remaining notes are on the crystal's structure and ground state.", "The gap in r²SCAN+rVV10 is typically 20 to 30% too narrow, by our tests."], "caution": "Some of these results are doubtful; see the notes after them.", "structure": {"cell": {"a": 8.572, "b": 20.863, "c": 12.495, "beta": 132.21}, "sites": [["Ba", "4e", 0.1572, 0.1913, 0.1053], ["Ba", "4e", 0.3378, 0.7039, 0.8951], ["Sb", "4e", 0.0106, 0.5058, 0.3551], ["Sb", "4e", 0.1611, 0.6224, 0.1422], ["Sb", "4e", 0.3773, 0.1108, 0.882], ["Sb", "4e", 0.3956, 0.0347, 0.5936], ["Se", "4e", 0.0168, 0.0362, 0.6654], ["Se", "4e", 0.1906, 0.6454, 0.3595], ["Se", "4e", 0.2017, 0.2172, 0.8564], ["Se", "4e", 0.2321, 0.1553, 0.5717], ["Se", "4e", 0.2343, 0.5879, 0.6787], ["Se", "4e", 0.3174, 0.7301, 0.1461], ["Se", "4e", 0.3643, 0.0584, 0.0695], ["Se", "4e", 0.3978, 0.0758, 0.3967]], "relaxed_in": "r²SCAN+rVV10", "starting_structure": "a measured one from the Crystallography Open Database"}, "values": {"host_band_gap_eV": 1.64, "stable_charges": [2, 0, -2], "transition_levels": [{"charges": "+2/0", "above_valence_band_eV": 0.05, "below_conduction_band_eV": 1.59}, {"charges": "0/-2", "above_valence_band_eV": 0.39, "below_conduction_band_eV": 1.25}], "formation_energy_with_fermi_level_at_valence_band_top_eV": {"+2": 0.93, "+1": 1.84, "0": 1.04, "-2": 1.82}, "formation_energy_with_fermi_level_in_mid_gap_eV": 0.17, "growth_for_these_energies": {"favours_the_defect": "most", "chemical_potentials_from_elements_at_0_K_eV": {"Ba": -5.16}, "in_equilibrium_with": ["solid SbSe₂ (structure by analogy)"]}, "opposite_growth": {"chemical_potentials_from_elements_at_0_K_eV": {"Ba": -4.18}, "in_equilibrium_with": ["elemental Sb", "solid BaSe from the Materials Project"], "adds_to_formation_energy_eV": 0.97}}, "ground_state": {"method": "r²SCAN+rVV10", "program": "our DFT code", "energy_above_hull_meV_per_atom": 0, "magnetic_order": "none"}, "notes_on_the_results": {"notes": ["Aligned by the mean electrostatic potential, HSE06's valence-band top lies 0.21 eV below r²SCAN+rVV10's, and its conduction-band bottom 0.16 eV above r²SCAN+rVV10's, whose gap is 1.27 eV with the supercell's settings. These values leave out spin–orbit coupling, which narrows the ground state's gap by 0.07 eV. Unless it is said below, a deep level stays put while those edges move, so its depth changes by that edge's shift.", "The level (+2/0) takes more than one electron at once (negative U), and there the charge +1 lies 0.86 eV higher. The level (0/−2) takes more than one electron at once (negative U), and there the charge −1 lies 0.26 eV higher with its hole self-trapped (and its self-interaction taken out).", "At a charge of −2, its 9 nearest Se (at first 3.34 to 3.64 Å away) move by up to 0.3 Å outwards and 0.1 Å inwards. At a charge of 0, one Se atom nearby moves 2.4 Å, and then has 1 Se at 2.42 Å and 1 Sb at 2.67 Å. At a charge of +2, one Se atom nearby moves 3.2 Å, into the empty site, and then has 2 Se at 2.38 to 2.46 Å.", "At a charge of 0 or above, the vacancy's holes can bond the anions around it in many ways. So further starting structures brought those anions together, or moved one towards the empty site. The most promising new structures, if any, were also relaxed in r²SCAN+rVV10, and count where it finds them clearly lower. A still lower one isn't ruled out. That near the valence-band top, and at so high a charge, (+2/0) may not lie in the gap at all, given the error of the correction for the cell's size.", "These further numbers aren't settled. The distortion that traps the hole costs 0.53 eV, so that its light would peak at 0.98 eV.", "With the Fermi level at the valence-band top, the formation energy is 1.68 eV at a charge of −1. By these runs that charge is never stable.", "With the Fermi level less than 0.73 eV below the conduction-band bottom its energy is below zero, so it would form until it had pushed the Fermi level back.", "The level (+2/0) lies inside r²SCAN's own valence band, and would leave the gap if it moved with that edge to HSE06's. Only the nearest neighbours are listed, so longer bonds may be left out."], "on_the_method": {"known_error": "This sort of defect wasn't checked systematically, but donors' levels deeper than 0.1 eV were 0.4 eV from measured ones on average, and anion vacancies' 0.6 eV; formation energies were 0.5 eV off for Schottky and Frenkel pairs, nearly all in halides, and a like calculation of neutral oxygen vacancies was 0.8 eV off."}}, "run_times": {"this_property": ["Our DFT code, r²SCAN single point, 2 runs (56 atoms): 21 s (8 k-points) and 43 s (24 k-points) on 16 vCPUs (AMD EPYC).", "Our DFT code, r²SCAN single point with band energies, 6 runs (56 atoms, 8 k-points): from 32 s (bands at 11 k-points) to 1.9 min (bands at 53 k-points) on 16 vCPUs (AMD EPYC), summing to 7.0 min.", "Our DFT code, r²SCAN single point with band energies (56 atoms, 16 k-points, bands at 4 k-points): 3.2 min on 4 vCPUs (Intel Xeon).", "Our DFT code, HSE06 single point with band energies (56 atoms, 4 k-points, bands at 3 k-points): 95 min on 32 vCPUs (Intel Xeon).", "Our DFT code, r²SCAN DFPT Γ-point phonons, permittivity and Born charges with their ground state (56 atoms, 12 k-points, further k-points of its own for the field's response): 17 min on 16 vCPUs (AMD EPYC).", "Our DFT code, r²SCAN DFPT Γ-point phonons with their ground state (56 atoms, 36 k-points): 32 s on one H100 GPU.", "pydefect, finite-size charge corrections, 37 runs: 2 to 8 s each on 4 vCPUs (AMD EPYC), summing to 2.0 min.", "Its runs, timed or not, include those on the perfect crystal, and any on an element, but not those behind its hull of competing phases."]}}